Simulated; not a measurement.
{"defect": "La in place of Hf", "place": "5.4 Å from the electrode's outer plane at interface 1, in the monoclinic HfO₂", "stack": "monoclinic HfO₂(010) between Mo(110) electrodes", "series": ["La in place of the oxide's cation, in a stack of monoclinic HfO₂(010) between Mo(110) electrodes, by its depth"], "model": "The clean cell has 243 atoms and an area of 107 Å², with sides of 10.6 and 10.2 Å. It repeats the electrode and the oxide with no vacuum, so it's a shorted capacitor with two interfaces, whose outer planes of metal are 21.0 Å apart. The electrode is 5 atomic planes of bcc Mo(110). It's strained by +2.5% and −1.0% in the plane, to fit the oxide, which has r²SCAN's lattice. The oxide has its exact formula, with no further oxygen for the electrode. From interface 1 to 2, its planes of 8 cations have 8, 16, 16, 16, 16, 16, 16 and 8 O atoms before, between and after them. The learned potential PET-MAD annealed its faces from 2200 K, with springs that kept the electrode whole and the layers from mixing. r²SCAN took the lowest of 3 such stacks, tried 14 local disturbances on it (none of the last round lowered it by over 0.06 eV), and relaxed its atoms and period. It is one model, and a real interface has many structures.", "method": "Plane-wave PAW DFT, with waves that fade out about a cutoff of 510 eV and end at 561, a shifted 2×2×1 k-mesh and 0.2 eV of Gaussian smearing, extrapolated to none. The meta-GGA r²SCAN and the screened hybrid HSE06 each relaxed all the atoms, and the meta-GGA LAK is a single point on r²SCAN's structures. Each functional's last run had a search for lower electronic states, and a free spin unless a note says otherwise. A hybrid gives the oxide the widest gap of these, and is the least suited to the metal. The learned potential PET-MAD relaxed 13 starts at this site. r²SCAN relaxed 3 of the resulting forms, and then the lowest with its ions moved as for a higher and a lower charge. HSE06 began from r²SCAN's lowest, from any near rival of another charge, and with those moves if a level lay near the Fermi level. Before r²SCAN's lowest form was chosen, another learned potential relaxed 64 distortions of the best so far, which gave no new form to try. The lattice is the clean stack's. Every formation energy includes r²SCAN's step to a 4×4×1 mesh, which is −0.03 eV. The oxide's band edges are its bulk's in the same functional, lined up by the potential at its inner atoms. The cell is neutral, so any charge on the defect comes from the electrodes, whose Fermi level sets it. Every value is for this cell's 9.4 × 10¹³ defects per cm², with no correction to a lone defect. Inside the oxide that density favours smaller charges, lowers a positive defect's levels and raises a negative one's. No value has vibrations or temperature.", "known_errors": "Against 10 measured barriers for electrons, in stacks with stoichiometric interfaces, HSE06 was 1.34 eV off on average (42% of their size), mostly too low. That failed our check, as it did no better between like cases than predicting no change. Against 8 measured barriers for electrons, in stacks with oxidised interfaces, HSE06 was 0.80 eV off on average (25% of their size), mostly too low. That failed our check, as it did no better between like cases than predicting no change. A defect's shift of the barrier had the measured sign in 9 of 9 cases in HSE06, as a median over sites, though 7 of those medians were under 0.1 eV. No formation energy or size of a shift was checked. Where this model's barriers differ from a real gate's, a defect inside the oxide can take another charge there, and its energy differs by about its charge times that. In r²SCAN, doubling the cell's area (at one k-point) lowered the formation energies of charged defects inside the oxide by 0.07 to 0.21 eV in HfO₂ (four cases, averaging 3.5% of their mean size) and by 0.4 to 0.5 eV in SiO₂ (three, 23%). It moved two in amorphous Al₂O₃ by −0.1 and +0.7 eV, the second of which had rebuilt the small cell's glass, and two at an interface by up to 0.06 eV. A harder search, from other random starts, agreed within 0.02 eV in 22 of 23 sampled cases, and lowered one O vacancy in a glass by 1.4 eV (23%). Both used only PET-MAD. Further starts from another learned potential lowered 5 of 50 cases by over 0.1 eV, by a median of 0.4 eV (19%) and up to 4.8, and the method says whether this case had those. No search annealed, so a lower form can still be missed, above all in a glass.", "conventions": "A formation energy exchanges atoms with double hcp La and hcp Hf. A solid element has its r²SCAN structure and no spin, and a hybrid's energy for a metal is a doubtful zero. Edges and peaks count from the Fermi level, and the near atoms' places from the defect, with z rising through the oxide from interface 1 to 2. The barrier runs from the Fermi level to the oxide's conduction edge, and HSE06's is for its own relaxed stack. The bands' shift fades towards a far electrode because the two are shorted. A peak is one in the density of Kohn–Sham states on the oxide's atoms near the defect, between −5 and +2.8 eV, and isn't a charge transition level. An orbital of both spins that lay wholly on those atoms would count as two states. The defect's charge state counts from the clean site, and is inferred from the count of electrons, the spin and the electrode's gain of Bader electrons, where those agree. Other charge states are given if they were found within 0.7 eV in r²SCAN, or 0.35 in HSE06. The electrode's gain is a tenth to four fifths of the charge, since the oxide's polarisation offsets part of it, and its outer layer can take part.", "the_site_in_the_clean_stack_in_r²SCAN": [{"atom": "Hf114", "bonds_angstrom": ["O 2.03", "O 2.03", "O 2.12", "O 2.16", "O 2.20", "O 2.20", "O 2.25"], "bader_charge": 2.72}], "formation_energy_eV": {"HSE06": 0.93, "LAK": 1.37, "r²SCAN": 1.01}, "inferred_charge_state": {"HSE06": "−1", "LAK": "−1", "r²SCAN": "−1"}, "electron_barrier_of_the_clean_interface_eV": {"HSE06": 1.46, "LAK": 1.26, "r²SCAN": 1.12}, "agreement_of_the_functionals": {"formation_energy": "the same sign in all, with a spread of 0.44 eV, or 40% of its mean size"}, "relaxed_structure": {"HSE06": {"bonds_angstrom": {"La244": {"O106": 2.21, "O130": 2.25, "O102": 2.35, "O98": 2.43, "O120": 2.44, "O124": 2.47, "O119": 2.48}}, "largest_move_of_a_host_atom_angstrom": {"within 5 Å": 0.46, "beyond": 0.18}, "near_atoms_angstrom": {"La244": [0.0, 0.0, 0.0], "O106": [-0.24, -2.03, -0.84], "O130": [0.71, -0.95, 1.92], "O102": [1.46, 1.07, -1.5], "O98": [-1.39, 1.12, -1.65], "O120": [1.39, 1.57, 1.25], "O124": [-1.46, 1.53, 1.29], "O119": [-2.17, -0.99, 0.68], "O94": [2.18, -1.61, -1.86], "Hf134": [2.48, 0.07, 2.34], "O118": [3.24, -0.85, 0.68], "Hf111": [-2.06, -2.72, -0.32], "Hf88": [0.07, 2.36, -2.55], "O82": [-0.72, -1.13, -3.24], "Hf108": [2.63, 2.35, -0.31], "Hf109": [-2.65, 2.34, -0.34], "Hf136": [-0.1, 2.34, 2.69]}}, "r²SCAN": {"bonds_angstrom": {"La244": {"O106": 2.22, "O130": 2.26, "O102": 2.34, "O98": 2.41, "O120": 2.45, "O119": 2.49, "O124": 2.5}}, "new_bonds_between_host_atoms_angstrom": {"Mo68–O76": 2.25}, "largest_move_of_a_host_atom_angstrom": {"within 5 Å": 0.39, "beyond": 0.17}}}, "electrons": {"HSE06": {"oxide_edges_nearest_the_defect_in_the_clean_stack_eV": {"valence": -4.21, "conduction": 1.47}, "those_edges_as_the_layer_of_defects_shifts_them_eV": {"valence": -4.0, "conduction": 1.68}, "peaks_that_it_adds_in_that_gap": "none found", "bader_electrons_gained_by_the_electrode": -0.3, "bader_charges": {"La244": 2.18, "O106": -1.33, "O130": -1.35, "O102": -1.39, "O98": -1.38, "O120": -1.4, "O124": -1.4}, "their_changes_from_the_clean_stack": {"O106": 0.01, "O130": 0.02, "O102": 0.0, "O98": 0.01, "O120": 0.01, "O124": 0.01}, "spin_on_the_near_atoms_muB": 0.0, "shift_of_the_oxide's_bands_eV_by_distance_from_that_interface": {"5 Å": 0.16, "8 Å": 0.25, "11 Å": 0.19, "14 Å": 0.12, "17 Å": 0.05}}, "LAK": {"oxide_edges_nearest_the_defect_in_the_clean_stack_eV": {"valence": -3.54, "conduction": 1.27}, "those_edges_as_the_layer_of_defects_shifts_them_eV": {"valence": -3.3, "conduction": 1.5}, "peaks_that_it_adds_in_that_gap": "none found", "bader_electrons_gained_by_the_electrode": -0.29, "bader_charges": {"La244": 2.16, "O106": -1.33, "O130": -1.35, "O102": -1.39, "O98": -1.38, "O120": -1.4, "O119": -1.35}, "their_changes_from_the_clean_stack": {"O106": 0.02, "O130": 0.02, "O102": 0.01, "O98": 0.02, "O120": 0.01, "O119": 0.01}, "spin_on_the_near_atoms_muB": 0.0, "shift_of_the_oxide's_bands_eV_by_distance_from_that_interface": {"4 Å": 0.17, "8 Å": 0.26, "11 Å": 0.21, "14 Å": 0.13, "17 Å": 0.06}}, "r²SCAN": {"oxide_edges_nearest_the_defect_in_the_clean_stack_eV": {"valence": -3.46, "conduction": 1.12}, "those_edges_as_the_layer_of_defects_shifts_them_eV": {"valence": -3.24, "conduction": 1.35}, "peaks_that_it_adds_in_that_gap": "none found", "bader_electrons_gained_by_the_electrode": -0.27, "bader_charges": {"La244": 2.14, "O106": -1.31, "O130": -1.32, "O102": -1.36, "O98": -1.36, "O120": -1.38, "O119": -1.32}, "their_changes_from_the_clean_stack": {"O106": 0.02, "O130": 0.02, "O102": 0.01, "O98": 0.02, "O120": 0.01, "O119": 0.01}, "spin_on_the_near_atoms_muB": 0.0, "shift_of_the_oxide's_bands_eV_by_distance_from_that_interface": {"4 Å": 0.17, "8 Å": 0.25, "11 Å": 0.2, "14 Å": 0.13, "17 Å": 0.06}}}, "run_times": ["search of the defect's forms with the learned potential PET-MAD (243 atoms): 200 s on 16 vCPUs (AMD EPYC).", "relaxation with r²SCAN (243 atoms): 127 s on 16 vCPUs (AMD EPYC).", "single point with r²SCAN, 4 runs (243 atoms): 264 to 2,231 s each on 32 vCPUs (AMD EPYC, AMD EPYC 9755, Intel Xeon).", "relaxation with r²SCAN, 5 runs (243 atoms): 583 to 1,023 s each on 32 vCPUs (AMD EPYC, AMD EPYC 9755, Intel Xeon).", "relaxations with a learned potential, and not DFT (243 atoms): 15 s on one shared H100.", "single point with HSE06, 2 runs (243 atoms): 216 to 222 s each on one H200.", "relaxation with HSE06 (243 atoms): 44 s on one H100.", "relaxation with HSE06 (243 atoms): 4,106 s on 60 vCPUs (Intel Xeon).", "run in the DFT code that needed a larger machine (243 atoms): 2,802 s on 60 vCPUs (AMD EPYC).", "single point with HSE06 (243 atoms): 264 s on one H100.", "single point with LAK, 2 runs (243 atoms): 887 to 2,268 s each on 32 vCPUs (AMD EPYC, AMD EPYC 9755)."]}